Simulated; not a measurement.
{"formula": "Sc3ZrS4", "space_group": "P2/c", "property": "band gap", "method": {"name": "HSE06, without phonons or spin–orbit coupling", "program": "dft", "known_error": "In our tests HSE06 closed several narrow gaps, of up to 0.3 eV, and an optical one of 0.75 eV. A zero can also be false where the real crystal has a lower symmetry."}, "notes": ["The calculation keeps the crystal's symmetry, so it could miss a gap that needs orbitals or charges to order, or atoms to pair."], "structure": {"cell": {"a": 6.405, "b": 7.379, "c": 6.364, "beta": 109.33}, "sites": [["Sc", "2e", 0, 0.1167, 0.25], ["Sc", "2e", 0, 0.6279, 0.25], ["Sc", "2f", 0.5, 0.3622, 0.25], ["Zr", "2f", 0.5, 0.892, 0.25], ["S", "4g", 0.2419, 0.1301, 0.9964], ["S", "4g", 0.252, 0.3759, 0.501]], "relaxed_in": "r²SCAN", "starting_structure": "a calculated one from the Alexandria database"}, "values": {"band_gap_eV": 0.0}, "ground_state": {"method": "r²SCAN", "program": "dft", "energy_above_hull_meV_per_atom": 82, "band_gap_eV": 0.0, "magnetic_order": "none"}, "run_times": {"this_property": ["HSE06 single point with band energies (16 atoms, 60 k-points, bands at 11 k-points): 39 s on 16 vCPUs (AMD EPYC)."]}}